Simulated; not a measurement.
{"formula": "Ba2YInS5", "space_group": "Cmc2_1", "property": "lattice thermal conductivity", "of": {"temperature_K": 300}, "method": {"name": "the phonons' Boltzmann equation with three-phonon, four-phonon and isotope scattering, and wave-like tunnelling between branches, on forces from r²SCAN+rVV10", "program": "The DFT code, phono3py 4.13 and FourPhonon 1.3, with our own scripts for the force constants", "known_error": "In our test of r²SCAN near 300 K on 44 crystals that are bonded in three dimensions, it lay typically 13% above single crystals' measured values and 50% above polycrystals', and one in ten was off by a factor of 2."}, "notes": ["The crystal is taken as perfectly ordered, and any mixing of its elements on one kind of site, as in a solid solution, would usually lower the conductivity, and greatly if their masses differ widely.", "The conductivity is a mean over directions, for the perfect lattice as it is at 0 K, whether or not that survives to this temperature.", "The force constants were fitted to the forces in 78 randomly displaced supercells, with Born charges found by perturbation theory with r²SCAN.", "The strongest bonds set the cubic forces' share, which says little of a loosely held atom.", "The carriers' medians are weighted by the heat that each mode carries, and that of the free path needn't be the product of the other two. These medians follow whichever modes still carry the heat, so more scattering can raise them.", "The carriers' speed along a direction is only its part that way, and the figures that name no direction are of the mean.", "Branches are counted from the lowest at each wavevector.", "The phonons' mesh has 390 wavevectors, and a listed mode's share of the heat is that of all its equivalent wavevectors together. The modes nearest Γ also stand for the longer waves that the mesh misses, so their shares, and those of the lowest frequencies, depend on the mesh.", "Tunnelling between branches is in the conductivity, and is left out of the shares of the heat and of the medians.", "An element's sites are numbered in the order in which the structure lists them.", "Wavevectors q are in the reciprocal axes of the conventional cell.", "The remaining notes are on the crystal's structure and ground state.", "The gap in r²SCAN+rVV10 is typically 20 to 30% too narrow, by our tests."], "structure": {"cell": {"a": 4.12, "b": 17.97, "c": 12.887}, "sites": [["Ba", "4a", 0, 0.115, 0], ["Ba", "4a", 0, 0.1343, 0.3705], ["Y", "4a", 0, 0.2121, 0.6645], ["In", "4a", 0, 0.4518, 0.2411], ["S", "4a", 0, 0.0508, 0.6323], ["S", "4a", 0, 0.2893, 0.0269], ["S", "4a", 0, 0.3154, 0.3087], ["S", "4a", 0, 0.3581, 0.6821], ["S", "4a", 0, 0.4944, 0.9116]], "relaxed_in": "r²SCAN+rVV10", "starting_structure": "a calculated one from the Alexandria database"}, "values": {"conductivity_W_per_m_K": 2.2, "conductivity_by_axis_W_per_m_K": {"a": 3.8, "b": 1.1, "c": 1.7}, "isotopically_pure_conductivity_W_per_m_K": 2.2, "conductivity_in_100_nm_grains_W_per_m_K": 1.6, "conductivity_by_axis_within_one_100_nm_grain_W_per_m_K": {"a": 2.9, "b": 0.79, "c": 1.1}, "frequency_below_which_heat_is_carried_in_100_nm_grains_cm-1": {"50%": 54, "90%": 131}, "percent_of_heat_by_the_lowest_three_branches_in_100_nm_grains": 45, "lattice_thermal_diffusivity_mm2_per_s": 1.5, "isochoric_heat_capacity_MJ_per_m3_K": 1.46, "heat_carriers": {"median_free_path_nm": 24, "median_speed_km_per_s": 1.9, "median_lifetime_ps": 12, "percent_of_heat_capacity_that_carries_half_the_heat": 1.2}, "heat_carriers_along_the_best_direction": {"median_speed_km_per_s": 1.6, "median_lifetime_ps": 9.1, "percent_of_heat_capacity_that_carries_half_the_heat": 1.6}, "heat_carriers_along_the_worst_direction": {"median_speed_km_per_s": 1.5, "median_lifetime_ps": 17, "percent_of_heat_capacity_that_carries_half_the_heat": 0.19}, "frequency_below_which_heat_is_carried_cm-1": {"50%": 41, "90%": 110}, "percent_of_heat_by_frequency_cm-1": {"0 to 20": 14, "20 to 40": 34, "40 to 60": 18, "60 to 80": 12, "80 to 100": 9, "100 to 120": 5, "120 to 140": 2, "140 to 160": 2, "over 160": 4}, "percent_of_heat_by_branch": {"1": 22, "2": 18, "3": 18, "4": 5, "5": 4, "6": 2, "7 to 54": 32}, "modes_that_carry_the_most_heat": [{"branch": 3, "at": "q = (1/13, 0, 0)", "equivalent_wavevectors": 2, "frequency_cm-1": 29, "speed_km_per_s": 4.5, "lifetime_ps": 42, "percent_of_heat": 3.9}, {"branch": 1, "at": "q = (1/13, 0, 1/5)", "equivalent_wavevectors": 4, "frequency_cm-1": 18, "speed_km_per_s": 2.3, "lifetime_ps": 92, "percent_of_heat": 3.3}, {"branch": 3, "at": "q = (0, 0, 1/5)", "equivalent_wavevectors": 2, "frequency_cm-1": 20, "speed_km_per_s": 3.8, "lifetime_ps": 62, "percent_of_heat": 3.1}, {"branch": 2, "at": "q = (1/13, 1/3, 1/5)", "equivalent_wavevectors": 8, "frequency_cm-1": 24, "speed_km_per_s": 2.2, "lifetime_ps": 34, "percent_of_heat": 2.2}, {"branch": 2, "at": "q = (0, 1/3, 0)", "equivalent_wavevectors": 2, "frequency_cm-1": 16, "speed_km_per_s": 2.5, "lifetime_ps": 70, "percent_of_heat": 2.0}, {"branch": 1, "at": "q = (1/13, 0, 0)", "equivalent_wavevectors": 2, "frequency_cm-1": 16, "speed_km_per_s": 2.6, "lifetime_ps": 63, "percent_of_heat": 1.9}, {"branch": 3, "at": "q = (1/13, 0, 1/5)", "equivalent_wavevectors": 4, "frequency_cm-1": 38, "speed_km_per_s": 4.4, "lifetime_ps": 14, "percent_of_heat": 1.9}, {"branch": 2, "at": "q = (1/13, 0, 1/5)", "equivalent_wavevectors": 4, "frequency_cm-1": 20, "speed_km_per_s": 2.4, "lifetime_ps": 44, "percent_of_heat": 1.8}], "heat_capacity_weighted_anharmonic_linewidth_percent_of_frequency": 1.7, "cubic_forces_at_classical_thermal_displacements_percent_of_harmonic": 20, "four_phonon_percent_of_heat_carrying_phonons_scattering": 6, "tunnelling_percent_of_conductivity": 6}, "ground_state": {"method": "r²SCAN+rVV10", "program": "dft", "energy_above_hull_meV_per_atom": 5, "magnetic_order": "none"}, "notes_on_the_results": {"notes": ["The conductivity would be 7% higher without four-phonon scattering, and 4% lower in the relaxation-time approximation.", "Our own correction for the longest sound waves, which phono3py's mesh samples poorly, gives 12% of the conductivity.", "The grains' walls are taken to scatter every phonon. The conductivity in grains includes 0.14 W/(m K) of tunnelling, which was calculated again with the walls' scattering added to the modes' widths. The values by axis within one grain include tunnelling.", "Tunnelling isn't calculated again for the mean values without four-phonon scattering and with one isotope of each element, but is held at 0.14 W/(m K).", "By the fitted force constants, the lowest optical mode at Γ is 50 cm⁻¹, moving the atoms mostly along b, with 50% of its kinetic energy on In, 35% on Ba (29% on Ba2) and 12% on S; and the lowest mode of the waves that double the cell, at q = (0, 0, 1/2), is 30 cm⁻¹, moving the atoms mostly along b, with 44% of its kinetic energy on Ba (25% on Ba2 and 19% on Ba1), 23% on S, 20% on In and 13% on Y. Under 40 cm⁻¹ the fit can be off by tens of cm⁻¹, and can hide a weak instability. A mode can be low because its atoms are heavy, so these shares needn't show which atom is held most loosely.", "A separate calculation of its harmonic spectrum, by frozen waves, found no imaginary mode at its own wavevectors."]}, "run_times": {"this_property": ["Drawing of randomly displaced supercells: 2 s on 4 vCPUs (Intel Xeon).", "r²SCAN+rVV10 single point, 82 runs: from 9 s (72 atoms, 4 k-points) to 40 s (90 atoms, 12 k-points) on 16 vCPUs (AMD EPYC), summing to 24 min.", "r²SCAN DFPT permittivity and Born charges with their ground state (18 atoms, 40 k-points, further k-points of its own for the field's response): 37 s on 16 vCPUs (AMD EPYC).", "phono3py and FourPhonon, phonon Boltzmann transport with three-phonon scattering and randomly sampled four-phonon processes, after a fit of force constants to given forces (18 atoms, 390 three-phonon q-points): 3.7 min on 16 vCPUs (Intel Xeon).", "Together these used 7.6 vCPU-hours."]}}